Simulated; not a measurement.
{"property": "migration barrier, by several methods", "host": "CdTe", "host_structure": "zinc-blende", "defect": "interstitial Br", "charge": -1, "unpaired_electrons": 0, "definition": "The highest point of the lowest path that was found on which the guest can travel without end in at least one direction, counted from the defect's lowest form (a form is a relaxed local minimum), at a fixed charge and spin. As for diffusion in equilibrium, the path needn't pass through that form, though a guest that starts there has to get out of it first. The guest may take a host atom's site while that atom stays beside it (within 3.3 Å for the lowest form, unless the path has a lower one, and about 4.7 Å on the way, or 0.3 Å more in the larger cell). It leaves out the energy to form the defect, and any trapping at others. That path is r²SCAN's, for travel in all three dimensions. A rough first look in r²SCAN tried the charges +1 and −1. This one was taken as the lowest of those over part of the gap. It needn't be the stable one at a given Fermi level.", "in_every_method": "The structures are r²SCAN's, in fixed supercells on the host's r²SCAN lattice, and the other methods' values are at those. A method shares the doubts of those that it builds on. There is no zero-point, thermal or spin–orbit term, and the two functionals have no added dispersion term. The values are for supercells with no spin polarisation, and a state with opposite moments on two parts of the defect can be lower. A charged cell has a uniform background, and no correction, which would nearly cancel in a barrier.", "check_against_measurements": "Only the two functionals were set against measurements of anything like this defect. The search can miss a lower form or path, which no later method would mend, and a measured barrier can include trapping or be along a harder direction.", "methods": [{"method": "r²SCAN", "program": "dft", "how": "Plane-wave PAW DFT, on the host's r²SCAN lattice, with the supercell fixed and all atoms free. Forms were relaxed from many starts and joined by climbing-image elastic bands, in r²SCAN at 420 eV, in 64 sites with 2×2×2 k-points. The search then went on from its low forms and hops in 128 sites with one mean-value k-point. In all it took 41 relaxations and 12 bands in r²SCAN. r²SCAN's barrier is from single points on the deciding structures, at 520 eV with 2×2×2 k-points. Those runs were made earlier, and aren't among the times below.", "known_error": "It missed 10 loosely measured barriers of interstitials, most in nitrides, by 0.43 eV on average (at worst 1.15 too low).", "barrier_eV": 0.73}, {"method": "HSE06", "program": "dft", "how": "r²SCAN's value, plus the change from r²SCAN to HSE06 in self-consistent single points, in 64 sites at 520 eV with 2×2×2 k-points.", "known_error": "With its own structures it did about as well as r²SCAN on those.", "barrier_eV": 0.74}, {"method": "RPA+ on r²SCAN's orbitals", "program": "dft", "how": "r²SCAN's value, plus the change from r²SCAN to exact exchange with random-phase correlation and a local short-range correction, evaluated once on r²SCAN's orbitals. That is for the whole cell of 64 sites at 500 eV, without the cores' correlation, at the one k-point (½, ½, 0).", "known_error": "It wasn't checked on this sort of defect, and was no nearer than r²SCAN to other guests' measured barriers. Another k-point moved its change by up to 0.24 eV in a test with a small gap, and by 0.03 or less in four others.", "barrier_eV": 0.75, "each_run_with_its_scf": ["87.7 minutes on 32 vCPUs, with 43 GiB", "70.0 minutes on 32 vCPUs, with 42 GiB"]}, {"method": "RPA+ on HSE06's orbitals", "program": "dft", "how": "HSE06's value, plus the change from HSE06 to exact exchange with random-phase correlation and a local short-range correction, evaluated once on HSE06's orbitals. That is for the whole cell of 64 sites at 500 eV, without the cores' correlation, at the one k-point (½, ½, 0).", "known_error": "It wasn't checked on this sort of defect, and was no nearer than r²SCAN to other guests' measured barriers. Other k-points moved its change by up to 0.05 eV in five hops in Si and Ge.", "barrier_eV": 0.76, "each_run_with_its_scf": ["72.2 minutes on 60 vCPUs, with 51 GiB", "47.5 minutes on 60 vCPUs, with 51 GiB"]}, {"method": "CCSD(T) embedded in RPA+", "program": "dft", "how": "The value in RPA+ on HSE06's orbitals, plus the change when coupled cluster with singles, doubles and perturbative triples replaces it for a region around the defect, in the same cell and at the same k-point. It keeps about 8 to 11 virtual natural orbitals for each occupied one, with an MP2 correction for more. The rest of the crystal stays in RPA+.", "known_error": "It wasn't checked on this sort of defect, and was no nearer than r²SCAN to other guests' measured barriers. A larger region or more virtual orbitals moved it by up to 0.03 eV in five simple closed-shell hops.", "why_null": "It wasn't run, since a region of whole shells, with all the nearest neighbours of the atoms that change, would have over about 48 occupied orbitals, the limit that was set for these machines' memory.", "barrier_eV": null}], "structures": {"about": "r²SCAN's places in the smaller cell, in Å, of the atoms near the change, at the minimum and then at the saddle, where like atoms are paired by nearness. The saddle needn't lie beside the minimum, so the arrows needn't show a single hop, and an atom's periodic image may be nearer to the guest than the place that is shown.", "unit_cell_ang": [[6.557, 0.0, 0.0], [0.0, 6.557, 0.0], [0.0, 0.0, 6.557]], "supercell_ang": [[0.0, 0.0, 13.115], [13.115, 0.0, 0.0], [0.0, 13.115, 0.0]], "atoms": ["Br 0.00 0.00 0.00 → -1.60 1.43 -1.67", "Cd -1.62 -1.61 -1.62 → -1.61 -1.46 -1.66", "Cd 1.62 1.62 -1.62 → 1.49 1.59 -1.70", "Cd -1.62 1.62 1.62 → -1.68 1.61 1.50", "Cd 1.61 -1.63 1.62 → 1.65 -1.63 1.65", "Cd -1.66 1.66 -4.98 → -1.57 1.58 -4.76", "Cd -4.98 1.66 -1.66 → -4.77 1.61 -1.59", "Te 0.00 0.00 -3.48 → 0.32 -0.29 -3.59", "Te -3.48 0.00 0.00 → -3.54 -0.24 0.27", "Te 0.00 3.48 0.00 → 0.16 3.45 0.17", "Te -3.27 3.28 -3.27 → -3.44 3.45 -3.43"]}, "run_times": ["r²SCAN single point, in the DFT code, 2 runs (65 atoms): 41 to 51 s each on 16 vCPUs (AMD EPYC).", "HSE06 single point, in the DFT code, 2 runs (65 atoms): 307 to 310 s each on 16 vCPUs (AMD EPYC).", "RPA+ single point on r²SCAN's orbitals, in the DFT code, 2 runs (65 atoms): 4,204 to 5,265 s each on 32 vCPUs (AMD EPYC, Intel Xeon).", "RPA+ single point on HSE06's orbitals, in the DFT code, 2 runs (65 atoms): 2,848 to 4,334 s each on 60 vCPUs (AMD EPYC)."]}